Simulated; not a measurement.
{"formula": "NdFeO3", "space_group": "Pnma", "property": "relaxed structure and ground state", "method": {"name": "BLYP", "program": "our DFT code", "in_general": "The crystal is relaxed with density functional theory in our DFT code, a plane-wave PAW code, using BLYP, a GGA functional, with spin. DFT starts from a learned potential's guess (PET-MAD or PET-OMat) where that lies near the starting structure, and from the starting structure too where the guess goes far. A few collinear magnetic orders are tried wherever a moment survives, and the relaxation keeps the starting symmetry unless such an order lowers it. All this is at 0 K, for perfectly ordered crystals, without zero-point energy, spin–orbit coupling, a Hubbard U or long-range dispersion forces.", "caveats": ["Holding 4f in the core can leave false steps in formation energy against La and Lu, which keep it in the valence. We haven't measured them in BLYP. A frozen 4f shell overstates the lanthanides' contraction. In our r²SCAN tests against measured cells, insulators' volumes were typically 2% too large with Pr or Nd and 1 to 2% too small with Dy to Tm, against 0.5% too large with Y, La or Lu.", "Our PAW files hold the 4f electrons of Nd in the core, as those of a trivalent ion, so its 4f moments and levels are left out unless a method treats that shell by name."]}, "notes": ["Nd is calculated as trivalent, with its 4f electrons held in the core, so their moment and levels are left out. Its PAW file is pslibrary's, regenerated by Quantum ESPRESSO 7.5's atomic code with an added f projector that was set by agreement with VASP.", "Holding 4f in the core can leave false steps in formation energy against La and Lu, which keep it in the valence. We haven't measured them in BLYP. A frozen 4f shell overstates the lanthanides' contraction. In our r²SCAN tests against measured cells, insulators' volumes were typically 2% too large with Pr or Nd and 1 to 2% too small with Dy to Tm, against 0.5% too large with Y, La or Lu."], "structure": {"cell": {"a": 5.787, "b": 7.872, "c": 5.519}, "sites": [["Nd", "4c", 0.062, 0.25, 0.4854], ["Fe", "4a", 0, 0, 0], ["O", "4c", 0.4714, 0.25, 0.5934], ["O", "8d", 0.2005, 0.549, 0.7035]], "relaxed_in": "BLYP", "starting_structure": "a measured one from the Crystallography Open Database", "before_relaxation": {"space_group": "Pnma", "cell": {"a": 5.589, "b": 7.762, "c": 5.449}, "sites": [["Nd", "4c", 0.0491, 0.25, 0.4891], ["Fe", "4a", 0, 0, 0], ["O", "4c", 0.476, 0.25, 0.5866], ["O", "8d", 0.2051, 0.5459, 0.7045]]}}, "values": {"volume_Å3_per_atom": 12.57, "density_g_per_cm3": 6.56, "formation_energy_eV_per_atom": -2.452, "band_gap_eV": 0.59, "least_direct_gap_eV": 0.59, "magnetic_order_without_4f_moments": "antiferromagnetic", "net_spin_moment_without_4f_moments_μB_per_formula_unit": 0.0, "largest_atomic_spin_moment_without_4f_moments_μB": 3.56}, "measured": ["Measured at 293 K: a = 5.589 Å, b = 7.762 Å and c = 5.449 Å (Streltsov and Ishizawa, Acta Crystallographica B, 1999; COD 2003124). The relaxed volume is 6.4% larger. In the measured cell, the relaxed fractional coordinates put every atom within 0.08 Å of its measured place."], "notes_on_the_results": {"notes": ["Relaxed NdFeO₃: space group Pnma, 20 atoms in the primitive cell, 12.57 Å³ per atom, 6.56 g/cm³", "Neighbours: Nd has 8 O at 2.38 to 2.76 Å [1 more O at 3.24 Å]. Fe has 6 O (4 at 2.04 and 2 at 2.10 Å) [FeO₆ octahedron]. O1 has 2 Fe at 2.04 Å (149° apart) and 2 Nd at 2.38 and 2.44 Å. O2 has 2 Fe at 2.04 and 2.10 Å (150° apart) and 3 Nd (1 at 2.43, 1 at 2.61 and 1 at 2.76 Å). The shortest Nd–Fe distance is 3.21 Å, Nd–Nd 3.89 Å and Fe–Fe 3.94 Å.", "Formation energy: −2.452 eV per atom, from double hcp Nd (space group P6_3/mmc), ferromagnetic bcc Fe (space group Im-3m) and O₂ molecules.", "Magnetism: antiferromagnetic, with no net moment. Spins are opposed in all of the Fe–Fe pairs at 3.94 Å and in all at 4.00 Å. The spins form alternating (110) layers, 2.3 Å apart. The pairs that O bridges at over 140° are Fe–O–Fe at 3.94 Å (149°) and 4.00 Å (150°), all opposed. The moments within atomic spheres, whose radii are about 0.4 of each atom's shortest bond and so grow with it, are Fe ±3.56 μB. Nd's 4f moment is left out, since its 4f electrons are held in the core.", "This is the lowest state found from 30 collinear starts. On one structure close to the final one, rougher runs with fewer k-points give the states these energies in meV per Fe, by the share of Fe–Fe pairs that are opposed: this order (all at 3.94 Å and all at 4.00 Å), −214; none at 3.94 Å and all at 4.00 Å, −119; half at 3.94 Å and half at 4.00 Å, −66; none at 3.94 Å and half at 4.00 Å, −54; parallel, 0. With each relaxed and with the full k-points, this state lies 151 meV per Fe below parallel spins. The list leaves out further states, from −43 up. In the list, the states at −119, −54 and 0 are metals.", "Band gap (BLYP): 0.59 eV, direct, at the zone-boundary point k = (0, 0.5, 0.5). Here k is in the reciprocal axes of the conventional cell."]}, "run_times": {"this_calculation": ["The learned potential PET-OMat, first guess at the structure, which DFT may not use (20 atoms): 13 s on 4 vCPUs (AMD EPYC).", "Our DFT code, BLYP single point, 23 runs (20 atoms): from 6 s (72 k-points, light settings) to 47 s (72 k-points, spin-polarised, light settings) on 4 vCPUs (AMD EPYC), summing to 9.9 min.", "Our DFT code, BLYP single point, 19 runs (spin-polarised): from 15 s to 2.5 min (both of those: 40 atoms, 36 k-points, light settings) on 16 vCPUs, summing to 11 min.", "Our DFT code, BLYP relaxation, 5 runs (20 atoms, spin-polarised): from 28 s (160 k-points, 4 steps) to 3.6 min (160 k-points, 8 steps) on 16 vCPUs, summing to 13 min.", "Our DFT code, BLYP single point with band energies, 3 runs (20 atoms, 150 k-points, spin-polarised): from 11 s (bands at 10 k-points) to 48 s (bands at 171 k-points) on 16 vCPUs, summing to 73 s.", "Together these used 7.2 vCPU-hours."]}}